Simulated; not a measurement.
{"reaction": "Hf(NHEt)(NMe2)3 → Hf(NMe2)3 + NHEt", "what": "Loss of NHEt from tris(dimethylamido)(ethylamido)hafnium as a radical, in the gas", "ligands": {"NHEt": "ethylamido", "NMe2": "dimethylamido"}, "about": "Each species is calculated as one uncharged molecule in vacuum, in its lowest form found, whatever its form in a real solid, liquid or vapour. Molecules are chosen to fill series, and some have never been made.", "series": ["Loss of NHEt from M(NHEt)(NMe2)3 as a radical, in the gas", "Loss of X from Hf(NMe2)3X as a radical, in the gas"], "method": {"program": "The DFT code, in Gaussian basis sets, with all electrons and scalar relativity (X2C).", "structures": "Shapes, conformers and spins were searched with the learned potential OrbMol-v2. The lowest few of each spin were then relaxed in PBE0-D3(BJ), which also gave the harmonic vibrations. That used x2c-TZVPPall on C and H, and the energies' basis on other atoms.", "energies": "Single points on those structures, each with a search for lower electronic states, in x2c-TZVPPall (quadruple zeta from K on) with added diffuse functions, and with no counterpoise correction. Open shells are unrestricted, and so is a singlet where that lowers it. Each species has the spin that is lowest in ωB97M-V, which is the main method. ωB97M(2) is a double hybrid. Its second-order term can fail badly for a partly filled d shell, above all in the first row.", "CCSD(T)": "On restricted Hartree–Fock orbitals, in x2c-TZVPPall, plus MP2's change on going to x2c-QZVPPall with added diffuse functions. Hf to Hg instead have cc-pwCVTZ-PP and cc-pwCVQZ-PP, with core potentials. The valence is correlated, with any shells just under it, and the rest is frozen. It isn't extrapolated to a complete basis.", "thermal_terms": "An ideal gas at 1 bar, of rigid rotors with PBE0-D3(BJ)'s unscaled harmonic vibrations. The entropy of modes under about 100 cm⁻¹ is damped by Grimme's formula. Only one conformer counts, so entropies and free energies of floppy molecules are rough. All the methods share these terms, and the spin–orbit shift.", "charges_and_bond_orders": "Intrinsic charges and spin populations come from the DFT code's own form of intrinsic atomic orbitals, and bond orders are Wiberg–Mayer indices in similar orbitals.", "spin_orbit_coupling": "Its shift is that of self-consistent two-component PBE0, in a triple-zeta basis with spin–orbit core potentials on heavy atoms. A light degenerate radical has its first-order lowering instead, and a free F, Cl or Br atom has its hydride's shift plus that lowering (an atom's from the DFT code's built-in PBE atom)."}, "check_against_measurements": "This reaction counts as unchecked, as the check had too few cases like it. On 30 measured transition metals' bond enthalpies (nearly all to F, Cl or methyl, and none of them to Zr or Hf), ωB97M-V is off by a mean of 18 kJ/mol (4.8%), and passes the marks that were set beforehand.", "check_of_the_search": "Of 139 random reactions that were searched again, with 2.5 times the effort and other random starts, 0 of 263 species and 2 of 32 saddles came out over 4 kJ/mol lower. The largest fall in a barrier was 41 kJ/mol (13%). The reaction enthalpies moved by a mean of 0.1 kJ/mol (0.04%). That leaves out 1 whose repeat hadn't ended.", "products_less_reactants": {"enthalpy_at_298_K_kJ_per_mol": {"ωB97M-V": 418.1, "PBE0-D3(BJ)": 397.9, "r²SCAN-D4": 387.8, "ωB97M(2)": 420.0, "CCSD(T)": 418.1}, "agreement": "The 5 values agree on its sign. They span 32 kJ/mol, or 8% of ωB97M-V's.", "its_parts_kJ_per_mol": {"ωB97M-V electronic energy": 427.8, "spin–orbit shift": 0.2, "PBE0-D3(BJ) zero-point energy": -9.9, "heating to 298 K": 0.0}, "PBE0-D3(BJ)_entropy_at_298_K_J_per_mol_K": 174, "ωB97M-V_Gibbs_energy_at_1_bar_kJ_per_mol": {"298 K": 366, "500 K": 328, "700 K": 290}, "D3(BJ)_dispersion's_part_of_PBE0's_value_kJ_per_mol": 18.3}, "the_broken_bond_in_PBE0-D3(BJ)": {"ligand": "NHEt", "distances_Å": {"Hf–N": 2.044}, "bond_order": 0.96, "relaxed_force_constant_N_per_m": 289, "ligand's_intrinsic_charge_e": -0.37, "ligand's_Bader_charge_e": -0.63, "electronic_energy_to_part_the_unrelaxed_fragments_kJ_per_mol": 429, "their_relaxation_afterwards_kJ_per_mol": {"the rest": -16, "the ligand": -6}}, "ceilings_on_the_rate": {"method": "A rough ceiling, as no path was searched: the equilibrium constant, times the rate at which the two products would rejoin if every collision of hard spheres 5 Å across did so, and at most kT/h. A barrier to rejoining, a change of spin or the need to line up makes the real rate lower, perhaps by powers of ten. It's the forward rate alone, in the high-pressure limit, so a small molecule at a reactor's pressure can be far slower, and a surface far faster. The rates aren't checked against measurements, and an error of 10 kJ/mol changes one 8-fold at 300 °C. The methods share their entropies, whose error can be tenfold too, and isn't in the spread.", "200 °C": {"log10_of_the_rate_per_s": {"ωB97M-V": -27.0, "PBE0-D3(BJ)": -24.8, "r²SCAN-D4": -23.7, "ωB97M(2)": -27.2, "CCSD(T)": -27.0}, "spread_across_methods_in_powers_of_ten": 3.5, "in_ωB97M-V": {"set_by": "the products' parting", "ΔH_kJ_per_mol": 416, "log10_of_the_prefactor_of_exp(−ΔH/RT)_per_s": 19.0}}, "300 °C": {"log10_of_the_rate_per_s": {"ωB97M-V": -18.9, "PBE0-D3(BJ)": -17.1, "r²SCAN-D4": -16.1, "ωB97M(2)": -19.1, "CCSD(T)": -18.9}, "spread_across_methods_in_powers_of_ten": 2.9, "in_ωB97M-V": {"set_by": "the products' parting", "ΔH_kJ_per_mol": 415, "log10_of_the_prefactor_of_exp(−ΔH/RT)_per_s": 18.9}}, "400 °C": {"log10_of_the_rate_per_s": {"ωB97M-V": -13.2, "PBE0-D3(BJ)": -11.6, "r²SCAN-D4": -10.9, "ωB97M(2)": -13.4, "CCSD(T)": -13.2}, "spread_across_methods_in_powers_of_ten": 2.5, "in_ωB97M-V": {"set_by": "the products' parting", "ΔH_kJ_per_mol": 414, "log10_of_the_prefactor_of_exp(−ΔH/RT)_per_s": 18.9}}}, "species": [{"species": "Hf(NHEt)(NMe2)3", "name": "tris(dimethylamido)(ethylamido)hafnium", "formula": "C8H24HfN4", "spin": "singlet", "starts_relaxed": {"by the learned potential": 40, "by DFT, until clearly higher": 2}, "in_PBE0-D3(BJ)": {"bonds_to_the_centre": [{"ligand": "NHEt", "count": 1, "distances_Å": {"Hf–N": 2.044}, "bond_order": 0.96, "relaxed_force_constant_N_per_m": 289, "ligand's_intrinsic_charge_e": -0.37}, {"ligand": "NMe2", "count": 3, "distances_Å": {"Hf–N": 2.037}, "bond_order": 0.95, "relaxed_force_constant_N_per_m": 301, "ligand's_intrinsic_charge_e": -0.34}], "angles_degrees": {"N–Hf–N": [107, 108, 110, 111]}, "centre's_charge_e": {"intrinsic": 1.38, "Bader": 2.45}, "dipole_moment_D": 0.46, "highest_filled_level_eV": -5.83, "orbital_gap_eV": 5.53, "zero_point_energy_kJ_per_mol": 853.6, "entropy_at_298_K_J_per_mol_K": 635, "strongest_harmonic_infrared_bands_[cm⁻¹,km/mol]": [[532, 122], [989, 360], [1214, 136], [2963, 663], [2996, 305]], "atoms_Å": "Hf 0.000 0.000 0.000; C 0.153 -3.742 -1.858; C 0.875 -2.875 -0.840; N 0.839 -1.462 -1.157; H 0.604 -3.630 -2.847; H -0.897 -3.452 -1.933; H 0.203 -4.800 -1.585; H 0.406 -3.022 0.141; H 1.908 -3.233 -0.730; H 1.260 -1.288 -2.060; C 1.883 -0.649 2.324; N 1.138 0.381 1.646; C 1.360 1.679 2.229; H 1.596 -0.731 3.383; H 2.967 -0.461 2.295; H 1.713 -1.626 1.862; H 2.423 1.963 2.207; H 0.800 2.448 1.690; H 1.041 1.713 3.281; C -2.314 -0.765 1.999; N -1.799 -0.681 0.657; C -2.725 -1.210 -0.314; H -1.589 -0.368 2.712; H -2.536 -1.804 2.287; H -3.247 -0.194 2.113; H -2.308 -1.155 -1.326; H -3.675 -0.655 -0.321; H -2.967 -2.266 -0.120; C -1.418 2.414 -1.498; N -0.243 1.702 -1.077; C 0.979 2.337 -1.509; H -1.440 3.438 -1.098; H -1.478 2.494 -2.593; H -2.319 1.904 -1.151; H 1.075 3.359 -1.113; H 1.857 1.778 -1.160; H 1.050 2.399 -2.604"}}, {"species": "Hf(NMe2)3", "name": "tris(dimethylamido)hafnium", "formula": "C6H18HfN3", "spin": "doublet", "⟨S²⟩_in_ωB97M-V": 0.752, "starts_relaxed": {"by the learned potential": 32, "by DFT, until clearly higher": 1}, "in_PBE0-D3(BJ)": {"bonds_to_the_centre": [{"ligand": "NMe2", "count": 3, "distances_Å": {"Hf–N": 2.024}, "bond_order": 1.01, "relaxed_force_constant_N_per_m": 302, "ligand's_intrinsic_charge_e": -0.33}], "angles_degrees": {"N–Hf–N": [120]}, "centre's_charge_e": {"intrinsic": 0.98, "Bader": 1.86}, "centre's_intrinsic_spin_population": 1.04, "dipole_moment_D": 0.32, "highest_filled_level_eV": -4.0, "orbital_gap_eV": 3.04, "zero_point_energy_kJ_per_mol": 639.5, "entropy_at_298_K_J_per_mol_K": 534, "strongest_harmonic_infrared_bands_[cm⁻¹,km/mol]": [[984, 354], [1293, 151], [2971, 678], [3010, 225], [3069, 131]], "atoms_Å": "Hf 0.000 0.000 0.000; C 2.575 1.302 -0.858; N 1.780 0.101 -0.957; C 2.414 -0.897 -1.779; H 2.723 1.781 -1.837; H 3.569 1.097 -0.437; H 2.100 2.036 -0.198; H 3.382 -1.215 -1.366; H 2.600 -0.523 -2.796; H 1.783 -1.784 -1.875; C -2.120 1.656 1.350; N -0.992 1.705 0.450; C -0.739 3.041 -0.024; H -1.969 2.306 2.224; H -3.052 1.972 0.860; H -2.275 0.643 1.735; H 0.094 3.054 -0.732; H -1.612 3.456 -0.546; H -0.493 3.728 0.798; C -0.179 -3.003 0.102; N -0.945 -1.782 0.170; C -2.350 -2.036 0.350; H 0.892 -2.793 0.006; H -0.301 -3.609 1.011; H -0.474 -3.627 -0.754; H -2.553 -2.567 1.292; H -2.920 -1.104 0.363; H -2.756 -2.652 -0.465"}}, {"species": "NHEt", "name": "ethylaminyl radical", "formula": "C2H6N", "smiles": "CC[NH]", "spin": "doublet", "⟨S²⟩_in_ωB97M-V": 0.754}], "run_times": ["search over shapes, conformers and spins, with the learned potential OrbMol-v2, 3 runs (9 to 37 atoms): 15 to 589 s each on 4 vCPUs (AMD EPYC, Intel Xeon).", "PBE0-D3(BJ) relaxations and vibrations, in the DFT code, 2 runs (28 to 37 atoms): 367 to 965 s each on 16 vCPUs (AMD EPYC).", "single points in four functionals, with PBE0's charges and bond orders, in the DFT code, 2 runs (28 to 37 atoms): 234 to 340 s each on 16 vCPUs (AMD EPYC).", "PBE0-D3(BJ) relaxations and vibrations, in the DFT code (9 atoms): 27 s on 4 vCPUs (AMD EPYC).", "single points in four functionals, with PBE0's charges and bond orders, in the DFT code (9 atoms): 35 s on 4 vCPUs (AMD EPYC).", "PBE0 single points without and with spin–orbit coupling, in the DFT code (37 atoms): 31 s on 16 vCPUs (AMD EPYC).", "CCSD(T) in a triple-zeta basis, and MP2 in a quadruple-zeta one, in the DFT code (37 atoms): 85 s on one H200.", "PBE0 single points without and with spin–orbit coupling, in the DFT code (28 atoms): 122 s on 8 vCPUs (AMD EPYC).", "CCSD(T) in a triple-zeta basis, and MP2 in a quadruple-zeta one, in the DFT code (28 atoms): 174 s on one H100.", "PBE0 single points without and with spin–orbit coupling, in the DFT code (9 atoms): 22 s on 4 vCPUs (AMD EPYC).", "CCSD(T) in a triple-zeta basis, and MP2 in a quadruple-zeta one, in the DFT code (9 atoms): 43 s on 8 vCPUs (AMD EPYC).", "PBE0-D3(BJ) single points of the two unrelaxed fragments, in the DFT code (28 atoms): 34 s on 16 vCPUs (AMD EPYC)."]}